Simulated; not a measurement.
{"material": "amorphous Zn₅₉In₄₁ oxide", "family": "amorphous oxide semiconductors", "design": {"base": "Zn", "second": "In", "second_percent": 41, "third": null, "third_percent": 0, "fourth": null, "fourth_percent": 0}, "nominal_atomic_percent": {"In": 18.59, "O": 54.65, "Zn": 26.76}, "method": "The learned potential PET-MAD-S 1.6 cooled 6 melts of about 97 atoms (starting temperature 2800 to 3500 K) at 64 to 190 K/ps, with its pressure corrected to DFT's, to 45% of their starting temperature, and then to 300 K in a few ps. r²SCAN+rVV10 then relaxed each glass's atoms and volume at 0 K. Springs kept the hot anions from pairing. So fast a quench leaves more disorder than a real glass has, and the composition may really crystallise or unmix. VASP then calculated the cells in r²SCAN+rVV10 at one k-point, without spin. A cell counts as relaxed if no force is over 0.15 eV/Å. A learned potential proposes how the ions follow a strain or a field, and directions in which it slides are pinned. That can leave one cell's modulus a fifth too high. The moduli are Voigt's averages, an upper bound. Neighbours are counted within 1.32 times the cation's usual distance to its three nearest anions, and their means are over the cations. The mean bond length averages each kind of bond's median. The formation energy is from the elements' crystals and molecules, whose runs had their own cutoff and k-meshes, with no correction. The electrons' responses are plain r²SCAN's. ε∞ is from our DFT code, by perturbation theory on a 3×3×3 mesh, with the cells as VASP had relaxed them. The ions' part of κ is VASP's, with Born charges from a finite field at one k-point. The spectrum is VASP's, of independent electrons on a 3×3×3 mesh, with the empty bands raised by HSE06's shift. Tauc's line is fitted where α is 30,000 to 200,000 per cm, and no gap is given where it ends well below the cells' lowest transitions. The index is at 633 nm, from our DFT code's ε∞, with that spectrum's dispersion.", "check_against_measurements": {"summary": "Against measurements on dense films and bulk glasses of oxides and oxynitrides, this method's mean error, and its root-mean-square error in a change, were: density 1% low and 5% (45 cases); Young's modulus 18% low and 21% (29 cases); index 1% high and 3% (34 cases); dielectric constant κ 3% low and 37% (76 cases); Tauc gap 13% low and 23% (31 cases, and 1 with no value). Over amorphous materials of all sorts, they were 1% high and 2% for 50 bond lengths, and 1% high and 13% for 53 coordination numbers. No formation energy or thermal conductivity was compared. Those cases had ε∞ from VASP's finite field at one k-point, so the index and κ with our DFT code's ε∞ haven't been compared with measurements.", "properties": {"density": {"bar": "met", "least_change_taken_as_resolved": "12%"}, "Young's modulus": {"bar": "missed, with an error in a change of 21% (23% among films), against a bar of 11% and 64% for predicting no change", "least_change_taken_as_resolved": "26%"}, "refractive index": {"bar": "missed, with an error in a change of 4.1% among films, against a bar of 3.5% and 19% for predicting no change", "least_change_taken_as_resolved": "7%"}, "dielectric constant κ": {"bar": "missed, with an error in a change of 37% (45% among films), against a bar of 15% and 90% for predicting no change", "least_change_taken_as_resolved": "57%"}, "mean bond length": {"bar": "missed, with an error in a change of 2.7% among films, against a bar of 2% and 22% for predicting no change", "least_change_taken_as_resolved": "4%"}, "mean coordination number": {"bar": "missed, with an error in a change of 13% (15% among films), against a bar of 10% and 69% for predicting no change", "least_change_taken_as_resolved": "17%"}}}, "caution": "Some of these results are doubtful; see the notes after them.", "density_g_per_cm3": {"mean": 6.167, "standard_error": 0.024, "cells": 5}, "youngs_modulus_gpa": {"mean": 100.543, "standard_error": 1.37, "cells": 5}, "refractive_index": {"mean": 2.23, "standard_error": 0.008, "cells": 3}, "static_dielectric_constant": {"mean": 14.006, "standard_error": 0.83, "cells": 3}, "mean_coordination": {"mean": 4.691, "standard_error": 0.033, "cells": 5}, "mean_bond_length_angstrom": {"mean": 2.063, "standard_error": 0.001, "cells": 5}, "formation_energy_ev_per_atom": {"mean": -1.635, "standard_error": 0.002, "cells": 5}, "reuss_lower_bound_on_youngs_modulus_gpa": 96.752, "neighbours": {"In": {"O": {"number": 5.389, "median_distance_angstrom": 2.149}}, "O": {"In": {"number": 1.83, "median_distance_angstrom": 2.149}, "Zn": {"number": 2.064, "median_distance_angstrom": 1.987}}, "Zn": {"O": {"number": 4.208, "median_distance_angstrom": 1.987}}}, "notes_on_the_results": {"remarks": ["1 of the 6 melts showed Bragg peaks at first, and ended amorphous only when cooled again, faster.", "1 of the 6 melts ended with crystallites or stacked layers, and is left out.", "HSE06's highest filled and lowest empty levels at Γ, which may be a defect's, lie 2.02, 2.10, 2.11 eV apart in the cells. It puts the six levels on each side of the gap 1.19 eV further apart, on average, than r²SCAN does.", "No Tauc gap is given, since the fitted line ends below the cells' lowest transitions.", "The cells' own indices are 2.243, 2.217, 2.231, and those cells' mean density is 6.198 g/cm³."]}, "run_times": ["r²SCAN response to a field in our DFT code, 4 runs (97 atoms): 29 to 43 s each on one H100."]}